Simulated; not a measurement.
{"formula": "Ba2ScNbO6", "space_group": "Fm-3m", "property": "orbital make-up of the electronic states", "method": {"name": "r²SCAN, with Löwdin's projections of the states", "program": "our DFT code", "known_error": "In our tests on 61 crystals, our DFT code and VASP agreed within 0.05 eV on a centre and 1 point on a share nine times in ten, but another choice of orbitals often changes a share by 10 to 60% of itself, and typically moves a centre by 0.1 eV, or by 0.3 for an early metal's d and 0.7 for a metal's p."}, "notes": ["Our DFT code projects the states on free atoms' orbitals, made orthogonal by Löwdin's method, and our own script averages over energy, so counts and shares are approximate.", "A shell's centre is the mean energy of the middle 80% of its filled states, over all its element's atoms, and its marks are the means around their 10% and 90% points. Its count includes its share of the bonds, so a formally empty shell has one too.", "What a shell has below the lowest energy that is counted, as in the 2s bands of N, O and F, is left out, so its count can be short.", "Energies are from the valence-band top, and states are counted down to −12 eV, or −17 for Ba 5p. A shell may have gaps between its marks, so its centre is a mean and needn't be a level. Weight in a distant band can pull a mark far out, and the centre too.", "The shares of the highest filled and the lowest empty state are means over any states that are degenerate with them. Those within 0.3 eV can differ, since a flatter band nearby can outweigh that state.", "The rest of the states lies in shells that aren't named, such as most elements' outer s, or in no orbital, as between the atoms. Most metals' empty p shells aren't projected on, so their neighbours' counts and shares take in part of that weight.", "The empty d shell of Ba is projected on for the shares, and not for the counts.", "The d shells of Ba and Sc are wide enough to take in part of the neighbours' states, so their weight in the filled states can be too high.", "These states are calculated without spin–orbit coupling, which would split Ba 5p.", "The remaining notes are on the crystal's structure and ground state.", "In a wide-gap oxide of Ti, V, Nb, Ta, Mo or W, the gap in r²SCAN is typically 0 to 15% below the measured edge of absorption, by our tests."], "values": {"filled_shells": {"Ba 5p": {"electrons_per_atom": 5.9, "centre_eV": -10.39, "lower_mark_eV": -10.7, "upper_mark_eV": -9.2}, "Sc 3d": {"electrons_per_atom": 1.2, "centre_eV": -2.41, "lower_mark_eV": -4.5, "upper_mark_eV": -1.1}, "Nb 4d": {"electrons_per_atom": 2.6, "centre_eV": -3.28, "lower_mark_eV": -4.5, "upper_mark_eV": -2.5}, "O 2p": {"electrons_per_atom": 5.1, "centre_eV": -1.8, "lower_mark_eV": -3.6, "upper_mark_eV": -0.5}}, "shares_within_0.3_eV_of_the_valence_band_top_percent": {"O 2p": 97, "Ba 5d": 2, "the rest": 1}, "shares_within_0.3_eV_of_the_conduction_band_bottom_percent": {"Nb 4d": 56, "Sc 3d": 28, "O 2p": 8, "Ba 5d": 6, "the rest": 2}, "shares_of_the_highest_filled_state_percent": {"O 2p": 99, "the rest": 1}, "shares_of_the_lowest_empty_state_percent": {"Nb 4d": 50, "Sc 3d": 32, "O 2p": 8, "Ba 5d": 8, "the rest": 2}}, "structure": {"cell": {"a": 8.238}, "sites": [["Ba", "8c", 0.25, 0.25, 0.25], ["Sc", "4a", 0, 0, 0], ["Nb", "4b", 0.5, 0.5, 0.5], ["O", "24e", 0.2571, 0, 0]], "relaxed_in": "r²SCAN", "starting_structure": "a calculated one from the Materials Project"}, "ground_state": {"method": "r²SCAN", "program": "our DFT code", "energy_above_hull_meV_per_atom": 0, "magnetic_order": "none"}, "notes_on_the_results": {"notes": ["The highest energy at which Ba 5p holds most of the states is −10.12 eV, and the next band begins 5.70 eV above that."]}, "run_times": {"this_property": ["Our DFT code, r²SCAN single point with density of states, 2 runs (10 atoms, 6×6×6 k-mesh, 12×12×12 k-mesh for the density of states): 6 s each on 16 vCPUs (AMD EPYC).", "Of these, the runs added for the analysis of the shells (methods run: r²SCAN) used 96 vCPU-seconds.", "Of these, the runs added for the analysis of the band edges (methods run: r²SCAN) used 96 vCPU-seconds.", "A calculation may also rest on runs that weren't added for it."]}}